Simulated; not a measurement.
{"material": "amorphous SiO₂/largely crystalline HfO₂ with an oxide layer of 50% Lu and 50% Sr", "family": "dipole layers between amorphous silica and largely crystalline hafnia", "design": {"dopant": "Sr", "codopant": "Lu", "share": 50}, "added_cations_1e14_per_cm2": {"Lu": 3.63, "Sr": 3.63}, "method": "Learned potentials made this structure. NEP89 quenched the two films, and PET-MAD relaxed them, and then, with every mass set to 25 u, melted the middle of the stack at 5000 K, held it at 3200 K for 4.5 ps, cooled it to 1400 K in 9 ps and then to 100 K, and relaxed it. r²SCAN at 500 eV (PAW, Γ point, dipole correction) then relaxed it for up to 12 steps, towards 0.12 eV/Å. Atoms tagged 0 stayed where the potentials put them, and those tagged 2 moved as one body. The undoped stacks' and crystalline oxides' values were calculated beforehand in the DFT code, with the same PAW files. A threshold shift is the vacuum step of a blank, which is the same stack with a layer of HfO₂, less this stack's.", "check_against_measurements": "This method missed its check: for six elements, differences between mean shifts were 0.32 V off, where 0.25 was allowed and predicting no change gives 0.44. That supports a large change's direction, and not its size. The other quantities are unchecked. No measured shift was compared for Lu. Measured with Sr alone, in other stacks: the most negative of five caps of unknown dose (Kirsch et al., Applied Physics Letters, 2008), whose shifts were 0.25 to 0.6 V in size (Sivasubramani et al., VLSI Symposium 2007).", "limits": "There is no silicon channel, gate metal or fixed charge, and the layer was put at the interface by hand. The potentials have no explicit long-range electrostatics. PET-MAD's energies favour large dipoles more than r²SCAN's do, so it probably exaggerates differences between layers. The slab's free faces can set its gap. The melt's height is fixed by an assumed volume for each oxide, which the added thickness mostly repeats.", "note": "This is one small glass. Its step scatters from glass to glass by 0.6 to 1.2 V, depending on the layer, so only the mean of many is a prediction. A state's shares are as the DFT code divides it among the atoms, and another division would give other shares.", "zero_of_the_shifts": "The blank only adds HfO₂ to HfO₂, which should shift nothing, yet its vacuum step lies 0.26 ± 0.05 V from that of the stack with no layer, for an unknown cause. So the zero of these shifts is unsure by about that much, and those from the blank were mostly more negative than the measured ones.", "threshold_shift_of_all_cells_V": {"mean": -0.801, "standard_error": 0.08, "cells": 128, "mean_from_the_stack_with_no_layer": -0.537}, "r2SCAN": {"vacuum_step_hafnia_less_silica_eV": -1.145, "slab_gap_eV": 4.369, "highest_filled_state_shares": {"Si": 0.0, "O": 0.95, "Hf": 0.05, "Lu": 0.0, "Sr": 0.0}, "lowest_empty_state_shares": {"Si": 0.0, "O": 0.41, "Hf": 0.59, "Lu": 0.0, "Sr": 0.0}, "threshold_shift_V": -0.772, "largest_force_left_eV_per_angstrom": 0.118, "dopants": {"Lu": {"effective_coordination_number": 5.02, "oxygen_bond_angstrom": 2.171, "share_of_its_oxygens_on_Si": 0.33, "share_of_its_oxygens_on_Hf": 0.6}, "Sr": {"effective_coordination_number": 4.76, "oxygen_bond_angstrom": 2.481, "share_of_its_oxygens_on_Si": 0.47, "share_of_its_oxygens_on_Hf": 0.58}}, "Si_O_Si_bridges": 43, "oxygens_on_one_Si": 10, "O_O_bonds": 0}, "structure_from_the_learned_potentials": {"cell_angstrom": [10.5, 10.5, 29.0], "elements": "Si Si O O Si O Si O O O O O Si O O O Si O O O O Si O O Si O O O O O Si O O O O O O Si O O Si O O O Si O O O O O O Si O Si O O O Si O Si Si O Si Si Si Si Si O Si O Si O O O O Hf O Hf O O Hf O O Hf Hf Hf O Hf Hf O Hf O O O O O O O O Hf Hf O O O Hf Hf O Hf O O O O O Hf O O Hf Hf O O O Hf O O O O O Hf O O O Hf Hf O O O O Hf Hf Hf O O O O O Lu Lu O O O Sr Lu O O O O Lu O Sr Sr Sr O", "tags": "111011001010100101001111001110011000111011100111001000000111101000000110222122221111121121111222212122212212221121122211112111211122212211212121111111111111111111", "positions_angstrom": [[9.281, 8.65, 11.36], [10.306, 4.972, 11.204], [9.333, 7.728, 9.975], [8.092, 8.083, 7.726], [0.182, 2.719, 9.03], [0.376, 8.952, 11.587], [3.524, 4.917, 7.751], [3.116, 3.634, 6.806], [2.376, 8.229, 10.079], [4.098, 6.416, 5.259], [4.053, 3.104, 11.453], [0.769, 2.7, 5.83], [1.493, 7.821, 11.373], [2.774, 8.664, 6.229], [2.64, 6.227, 7.392], [7.643, 1.636, 9.729], [5.498, 5.743, 5.891], [0.319, 4.042, 9.989], [1.29, 6.825, 5.303], [4.812, 10.078, 5.823], [4.901, 8.608, 10.098], [4.765, 3.489, 10.066], [0.835, 6.263, 11.276], [3.243, 0.106, 10.822], [6.309, 0.128, 6.017], [5.06, 5.32, 7.398], [8.708, 7.878, 12.601], [4.375, 6.347, 11.625], [3.644, 4.425, 9.287], [6.863, 2.955, 7.46], [2.055, 2.389, 6.786], [5.171, 2.164, 9.194], [3.045, 10.199, 13.785], [10.346, 6.828, 7.644], [1.585, 2.335, 8.344], [8.13, 5.674, 8.738], [8.958, 2.057, 12.129], [10.164, 2.638, 13.119], [5.264, 0.26, 17.268], [6.619, 6.899, 5.835], [8.829, 1.17, 10.738], [10.208, 1.47, 9.924], [6.752, 6.808, 10.724], [3.594, 10.123, 8.258], [2.75, 7.057, 5.998], [8.662, 5.113, 11.128], [6.227, 4.29, 10.23], [8.617, 10.111, 11.055], [6.418, 1.572, 5.258], [9.166, 7.465, 5.403], [9.724, 2.66, 14.697], [3.431, 10.082, 6.652], [10.021, 4.987, 5.893], [7.791, 7.989, 6.118], [2.642, 0.963, 6.288], [6.151, 4.342, 5.284], [6.517, 0.387, 7.602], [5.341, 7.513, 11.217], [2.29, 7.754, 12.826], [3.513, 9.441, 9.785], [2.62, 8.674, 14.14], [9.66, 3.036, 7.813], [7.352, 5.43, 10.133], [9.029, 7.041, 8.565], [10.364, 6.546, 6.033], [6.956, 3.012, 5.827], [6.589, 1.735, 8.488], [8.534, 3.008, 5.431], [9.867, 3.431, 6.238], [1.083, 4.44, 16.162], [5.732, 8.476, 14.17], [7.341, 9.453, 5.565], [5.992, 7.413, 23.736], [8.385, 9.162, 21.729], [3.185, 0.412, 23.683], [5.98, 3.947, 18.448], [5.663, 2.163, 21.925], [9.802, 0.409, 22.214], [5.992, 0.413, 23.736], [3.135, 9.164, 21.726], [7.701, 6.406, 16.914], [7.094, 9.473, 19.128], [3.678, 5.313, 14.951], [0.913, 2.464, 19.679], [9.728, 3.889, 16.369], [7.136, 9.162, 23.313], [9.591, 5.652, 17.774], [8.42, 1.942, 18.916], [4.55, 7.413, 22.209], [6.112, 9.918, 14.778], [2.009, 9.167, 19.706], [4.715, 4.332, 19.971], [4.391, 3.042, 17.595], [5.663, 5.662, 21.924], [3.134, 2.164, 21.727], [0.743, 0.409, 23.739], [3.134, 5.666, 21.727], [3.743, 2.379, 14.334], [8.433, 3.914, 23.688], [8.958, 5.579, 19.645], [1.888, 5.66, 23.314], [5.992, 3.914, 23.738], [0.413, 9.161, 21.926], [1.803, 7.202, 19.641], [7.137, 5.662, 23.314], [1.888, 2.16, 23.314], [8.02, 3.455, 17.616], [7.137, 2.162, 23.314], [0.742, 3.911, 23.742], [3.183, 3.912, 23.682], [7.173, 5.741, 18.899], [5.988, 5.186, 16.691], [8.384, 2.164, 21.73], [4.613, 6.51, 16.186], [9.519, 7.443, 20.079], [3.184, 7.413, 23.685], [9.8, 7.41, 22.214], [4.551, 3.914, 22.21], [9.696, 0.578, 20.063], [8.624, 0.416, 17.615], [10.44, 2.419, 17.924], [3.144, 5.67, 19.619], [0.412, 5.66, 21.927], [1.054, 1.916, 12.862], [3.344, 9.238, 18.312], [8.601, 8.18, 17.283], [0.412, 2.161, 21.929], [3.945, 1.201, 18.42], [9.624, 3.691, 20.089], [2.062, 0.881, 19.385], [0.744, 7.41, 23.739], [1.889, 9.159, 23.313], [9.8, 3.91, 22.215], [3.368, 6.013, 17.628], [8.433, 7.413, 23.689], [8.434, 0.411, 23.687], [6.514, 7.284, 14.988], [5.197, 8.884, 19.164], [4.552, 0.414, 22.211], [9.056, 9.252, 19.219], [5.662, 9.163, 21.923], [4.611, 0.178, 20.065], [8.384, 5.664, 21.729], [5.79, 7.902, 17.396], [8.64, 5.387, 15.467], [2.995, 1.423, 12.367], [7.047, 9.689, 16.808], [1.934, 4.06, 19.457], [10.45, 4.25, 12.666], [4.15, 8.129, 14.725], [0.552, 0.275, 16.543], [4.238, 0.626, 15.305], [2.75, 1.257, 16.705], [5.785, 8.36, 12.584], [6.493, 2.177, 19.195], [0.462, 9.228, 18.43], [2.998, 3.559, 16.005], [1.605, 8.598, 15.361], [2.943, 4.982, 12.688], [7.76, 5.967, 13.316], [1.028, 6.98, 17.117], [4.528, 7.304, 20.114]]}, "structure_after_r2SCAN": {"cell_angstrom": [10.5, 10.5, 29.0], "elements": "Si Si O O Si O Si O O O O O Si O O O Si O O O O Si O O Si O O O O O Si O O O O O O Si O O Si O O O Si O O O O O O Si O Si O O O Si O Si Si O Si Si Si Si Si O Si O Si O O O O Hf O Hf O O Hf O O Hf Hf Hf O Hf Hf O Hf O O O O O O O O Hf Hf O O O Hf Hf O Hf O O O O O Hf O O Hf Hf O O O Hf O O O O O Hf O O O Hf Hf O O O O Hf Hf Hf O O O O O Lu Lu O O O Sr Lu O O O O Lu O Sr Sr Sr O", "tags": "111011001010100101001111001110011000111011100111001000000111101000000110222122221111121121111222212122212212221121122211112111211122212211212121111111111111111111", "positions_angstrom": [[9.265, 8.635, 11.362], [10.288, 4.939, 11.174], [9.315, 7.717, 9.979], [8.092, 8.083, 7.726], [0.173, 2.677, 9.02], [0.365, 8.925, 11.558], [3.524, 4.917, 7.751], [3.116, 3.634, 6.806], [2.328, 8.21, 9.978], [4.098, 6.416, 5.259], [4.066, 3.074, 11.415], [0.769, 2.7, 5.83], [1.467, 7.793, 11.279], [2.774, 8.664, 6.229], [2.64, 6.227, 7.392], [7.623, 1.629, 9.729], [5.498, 5.743, 5.891], [0.326, 3.971, 10.005], [1.29, 6.825, 5.303], [4.812, 10.078, 5.823], [4.885, 8.481, 9.941], [4.76, 3.466, 10.028], [0.803, 6.237, 11.195], [3.339, -0.011, 10.831], [6.309, 0.128, 6.017], [5.06, 5.32, 7.398], [8.692, 7.884, 12.614], [4.347, 6.257, 11.486], [3.633, 4.414, 9.279], [6.863, 2.955, 7.46], [2.055, 2.389, 6.786], [5.148, 2.144, 9.152], [2.964, 10.15, 13.714], [10.346, 6.828, 7.644], [1.585, 2.335, 8.344], [8.13, 5.674, 8.738], [8.956, 2.053, 12.06], [10.166, 2.617, 13.036], [5.213, 0.147, 17.15], [6.619, 6.899, 5.835], [8.821, 1.137, 10.701], [10.187, 1.393, 9.854], [6.756, 6.757, 10.705], [3.594, 10.123, 8.258], [2.75, 7.057, 5.998], [8.652, 5.059, 11.087], [6.229, 4.242, 10.189], [8.598, 10.09, 11.048], [6.418, 1.572, 5.258], [9.166, 7.465, 5.403], [9.733, 2.528, 14.604], [3.431, 10.082, 6.652], [10.021, 4.987, 5.893], [7.791, 7.989, 6.118], [2.642, 0.963, 6.288], [6.151, 4.342, 5.284], [6.517, 0.387, 7.602], [5.306, 7.431, 11.104], [2.303, 7.697, 12.699], [3.522, 9.372, 9.733], [2.574, 8.611, 14.026], [9.66, 3.036, 7.813], [7.343, 5.385, 10.102], [9.029, 7.041, 8.565], [10.364, 6.546, 6.033], [6.956, 3.012, 5.827], [6.589, 1.735, 8.488], [8.534, 3.008, 5.431], [9.867, 3.431, 6.238], [1.034, 4.392, 15.996], [5.663, 8.409, 14.032], [7.341, 9.453, 5.565], [5.915, 7.311, 23.549], [8.308, 9.06, 21.542], [3.108, 0.31, 23.497], [5.932, 3.844, 18.278], [5.586, 2.061, 21.738], [9.724, 0.307, 22.027], [5.915, 0.311, 23.55], [3.058, 9.062, 21.54], [7.656, 6.286, 16.774], [7.04, 9.392, 18.95], [3.659, 5.217, 14.79], [0.844, 2.352, 19.51], [9.699, 3.795, 16.242], [7.059, 9.06, 23.127], [9.543, 5.544, 17.618], [8.355, 1.832, 18.738], [4.473, 7.311, 22.023], [6.053, 9.852, 14.624], [1.946, 9.069, 19.529], [4.651, 4.23, 19.789], [4.367, 2.927, 17.415], [5.586, 5.56, 21.737], [3.057, 2.062, 21.54], [0.666, 0.307, 23.553], [3.057, 5.564, 21.54], [3.73, 2.306, 14.218], [8.356, 3.811, 23.501], [8.903, 5.469, 19.484], [1.811, 5.558, 23.128], [5.915, 3.812, 23.551], [0.336, 9.059, 21.74], [1.738, 7.094, 19.453], [7.06, 5.56, 23.128], [1.81, 2.058, 23.128], [7.965, 3.37, 17.46], [7.06, 2.059, 23.128], [0.665, 3.808, 23.556], [3.106, 3.81, 23.496], [7.124, 5.633, 18.748], [5.938, 5.098, 16.527], [8.307, 2.062, 21.543], [4.562, 6.422, 16.033], [9.456, 7.336, 19.897], [3.107, 7.311, 23.499], [9.723, 7.308, 22.028], [4.474, 3.811, 22.023], [9.628, 0.479, 19.878], [8.562, 0.326, 17.419], [10.386, 2.319, 17.744], [3.08, 5.57, 19.435], [0.335, 5.558, 21.741], [1.065, 1.943, 12.706], [3.281, 9.148, 18.137], [8.542, 8.071, 17.125], [0.335, 2.059, 21.743], [3.874, 1.109, 18.274], [9.561, 3.579, 19.906], [1.993, 0.767, 19.244], [0.667, 7.308, 23.552], [1.812, 9.057, 23.127], [9.723, 3.808, 22.028], [3.294, 5.889, 17.438], [8.356, 7.311, 23.502], [8.356, 0.309, 23.5], [6.448, 7.216, 14.832], [5.144, 8.796, 18.99], [4.475, 0.312, 22.025], [8.997, 9.137, 19.044], [5.585, 9.061, 21.737], [4.543, 0.079, 19.896], [8.307, 5.562, 21.543], [5.733, 7.803, 17.242], [8.574, 5.256, 15.32], [3.011, 1.386, 12.293], [7.006, 9.576, 16.629], [1.886, 3.933, 19.268], [10.424, 4.248, 12.651], [4.092, 8.069, 14.609], [0.472, 0.189, 16.33], [4.209, 0.56, 15.205], [2.677, 1.182, 16.566], [5.69, 8.322, 12.448], [6.441, 2.091, 19.046], [0.401, 9.141, 18.246], [2.951, 3.488, 15.877], [1.518, 8.492, 15.201], [2.878, 4.94, 12.561], [7.73, 5.916, 13.222], [0.951, 6.893, 16.953], [4.462, 7.206, 19.926]]}, "run_times": ["melt and quench of 2 cells with the learned potential PET-MAD, 64 runs (162 atoms): 1,963 to 6,374 s each on 4 vCPUs (AMD EPYC, Intel Xeon).", "r²SCAN relaxation, 128 runs (162 atoms): 132 to 959 s each on 16 vCPUs (AMD EPYC, Intel Xeon).", "HSE06 single point, 4 runs (162 atoms): 443 to 1,154 s each on 16 vCPUs (AMD EPYC, Intel Xeon)."]}